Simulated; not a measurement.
{"formula": "Na3Y3ZrS8", "space_group": "R-3m", "property": "spin–orbit splittings at the band edges", "method": {"name": "r²SCAN with spin–orbit coupling", "program": "dft", "known_error": "In our tests on 11 semiconductors with no atom heavier than tellurium, r²SCAN's split-off energies were typically 5% under the measured ones (in Carrier and Wei, arXiv:cond-mat/0403409), while its gaps are usually too narrow, and its spin splittings have had only one test against measurement (Sakano et al., arXiv:1205.3005)."}, "notes": ["The bands, and so the gap, were made self-consistent with spin–orbit coupling, with no atom moved.", "The crystal has an inversion, which with time reversal keeps every level twofold, so no band's spins are split.", "The remaining notes are on the crystal's structure and ground state.", "The gap in r²SCAN is typically 20 to 30% too narrow, by our tests."], "structure": {"cell": {"a": 7.848, "c": 19.983}, "sites": [["Na", "9d", 0.5, 0, 0.5], ["Y", "9e", 0.5, 0, 0], ["Zr", "3a", 0, 0, 0], ["S", "6c", 0, 0, 0.2571], ["S", "18h", 0.1583, 0.8417, 0.0729]], "relaxed_in": "r²SCAN", "starting_structure": "a calculated one from the Alexandria database"}, "values": {"r²SCAN_gap_without_the_coupling_eV": 2.23, "r²SCAN_gap_with_the_coupling_eV": 2.2, "valence_top_at": "Γ", "conduction_bottom_at": "Γ", "valence_split_off_energy_eV": 0.11, "valence_spin_splitting_meV": 0, "valence_spin_splitting_coefficient_α_eV_Å": 0, "conduction_spin_splitting_meV": 0, "conduction_spin_splitting_coefficient_α_eV_Å": 0}, "ground_state": {"method": "r²SCAN", "program": "dft", "energy_above_hull_meV_per_atom": 0, "magnetic_order": "none"}, "notes_on_the_results": {"notes": ["Without the coupling, the valence edge at Γ has three levels within 157 meV. With it, the second pair of levels there lies 60 meV lower than the first, and the third 211 meV lower. That fits one threefold level which the crystal field has split, with a split-off energy of 106 meV, though the levels' orbitals weren't examined.", "Without the coupling, the conduction edge at Γ has three levels within 149 meV. With it, the second pair of levels there lies 143 meV higher than the first, and the third 160 meV higher. The closest fit to one threefold level has a split-off energy of 27 meV. That doesn't count as a value, since unrelated levels can fit so small an energy by chance."]}, "run_times": {"this_property": ["r²SCAN+SOC single point with band energies (15 atoms, 3×3×3 k-mesh, with a search for the band edges over many further k-points): 5 s on 16 vCPUs (AMD EPYC)."]}}